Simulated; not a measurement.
{"molecule": "IrCp(N2)", "what": "How (cyclopentadienyl)(dinitrogen)iridium ionises, takes up an electron and breaks into ions, in the gas", "formula": "C5H5IrN2", "ligands": {"Cp": "cyclopentadienyl", "N2": "dinitrogen"}, "about": "Each species is calculated as one molecule in vacuum, in its lowest form found. Molecules are chosen to fill series, and some have never been made.", "series": ["The ions of MCp(N2), in the gas", "The ions of IrCpL (L neutral), in the gas", "Ions by the loss of Cp from MCp(N2), in the gas", "Ions by the loss of Cp from IrCpL (L neutral), in the gas", "Ions by the loss of N2 from MCp(N2), in the gas", "Ions by the loss of L from IrCpL (L neutral), in the gas"], "method": {"program": "PySCF 2.15.1, with density fitting. Our own code converges most of its orbitals, by direct minimisation, moves the atoms, and does some of its sums in a faster order.", "structures": "Relaxed in ωB97X-D3(BJ) and def2-TZVP (def2-SVP on C and H past 12 atoms), with core potentials beyond Kr, and with diffuse s and p functions for an anion. Differences of its forces gave the harmonic vibrations. Hirshfeld's charges and spins rest on spherical, spin-restricted Hartree–Fock atoms in their ground configurations, with fractional fillings.", "search": "A neutral's shapes, conformers and spins were searched with the learned potential OrbMol-v2, and then with DFT. Each ion was relaxed in its likely spins, first in def2-SVP, from the neutral's structure, from forms that the potential proposed and, with up to 8 atoms, from stretched and bent ones. It's the lowest form that any start reached, even if its bonds changed. Other isomers weren't searched for, and may lie lower.", "energies": "Differences of single points on those structures, with all electrons and scalar relativity (X2C), in x2c-TZVPPall with diffuse s, p and d functions (on H, x2c-TZVPall with a diffuse s). Each electronic state is the lowest found in ωB97X-D3(BJ), and the other methods start from it. Open shells are unrestricted, and so is a singlet where that was found to lower it. The main method is ωB97M-V, whose VV10 term is added after convergence, and B2GP-PLYP is a double hybrid. Each species has the spin that is lowest in ωB97M-V, unless all three other functionals put another lower. PBE0, and r²SCAN more so, tend to spread a hole or an extra electron too widely, which makes such ions too stable. An anion counts only if it holds its electron, in ωB97M-V and at its own structure, since the energy of one that doesn't depends on the basis.", "CCSD(T)": "On BHandHLYP's determinant of the same state, in x2c-QZVPPall with diffuse s to f functions (on H, x2c-TZVPPall with diffuse s and p). The empty orbitals are cut to the natural ones with fillings over about 10⁻⁴, and MP2 adds the rest. The valence is correlated, with the outer core of groups 1 to 12 and the filled d shell of groups 13 and 14. It isn't extrapolated to a complete basis.", "shared_terms": "Every method's value includes the same spin–orbit shift, from two-component X2C with Boettger's screening, in a split-valence basis, with 30% exact and 70% non-collinear Slater exchange, whose spin part is scaled where a transition metal's spin would otherwise change. In tests that scaling itself lowered a state by up to 0.14 eV (2% of an ionisation energy), and which states had it isn't recorded. The shift can also miss much of a degenerate level's lowering, which matters most in small radicals of heavy metals. Adiabatic values and thresholds are for 0 K, with the same unscaled zero-point energies. Vertical ones have none. An affinity is positive where the anion lies below the neutral.", "neutrals_whose_search_was_refined_in_PBE0-D3(BJ)_in_dft": ["IrCp(N2)", "Cp", "IrCp", "N2"]}, "checks_against_measurements": ["On 24 measured vertical ionisation energies of transition metals' compounds (d⁰ and d¹⁰ halides and oxides, metallocenes and two carbonyls), ωB97M-V is off by a mean of 0.22 eV (2.3%), which passes the limit of 5% that was set beforehand, as do its trends. It had no case like this one, so this counts as unchecked.", "On 23 measured adiabatic ionisation energies of transition metals' compounds (small oxides, carbonyls, Cp compounds and three monofluorides), ωB97M-V is off by a mean of 0.22 eV (2.9%), which passes the limit of 5% that was set beforehand, as do its trends. It had no case like this one, so this counts as unchecked.", "On 36 measured adiabatic electron affinities of transition metals' compounds (mostly oxides and carbonyls, with only two halides), ωB97M-V is off by a mean of 0.20 eV (9.8%), which passes the limit of 12% that was set beforehand, as do its trends. It had no case like this one, so this counts as unchecked.", "On 14 measured vertical detachment energies (two thirds of them of metal halides' closed-shell anions), ωB97M-V is off by a mean of 0.13 eV (2.7%), but that is too few to judge. It gave no value for 1 more. Its mean signed error is -2.0%, and its largest is 0.22 eV. Its differences between related molecules are 17% off, and 5 of the 5 that are clearly not zero have the right sign. The other methods' mean errors are PBE0-D3(BJ) 11.1% on 14, r²SCAN-D4 15.0% on 14, B2GP-PLYP-D3(BJ) 5.4% on 14, CCSD(T) 1.2% on 14.", "On 16 measured thresholds of dissociative ionisation (of halomethanes, three hydrides and three carbonyls), ωB97M-V is off by a mean of 0.25 eV (2.1%), which passes the limit of 3% that was set beforehand, as do its trends. It had no case like this one, so this counts as unchecked.", "Vertical affinities and the other thresholds have no check of their own."], "check_of_the_search": "120 of these molecules, of up to 25 atoms, were drawn at random and calculated again from other starts, with twice the search. Of 63 main-group ones, 59 kept their ionisation energies and adiabatic affinity within 0.05 eV (about 0.5% of an ionisation energy), and in 1 a value changed by over 0.2 eV or only one search found the ion. Of 57 with a transition metal, 54 kept their ionisation energies and adiabatic affinity within 0.05 eV (about 0.5% of an ionisation energy), and in none a value changed by over 0.2 eV or only one search found the ion.", "check_in_a_second_code": "Psi4 1.11 repeated ωB97M-V's single points for 56 small molecules drawn at random, from its own first guess and with no search for the electronic state. Of 99 adiabatic ionisation energies and affinities, 88 agree within 0.02 eV (about 0.2% of an ionisation energy, or 1% of an affinity), and 9 differ by over 0.1 eV. In 8 of those Psi4's total energies are the higher, as they would be if it stopped in a higher state. The median difference is 0.3 meV. ", "doubts": ["Some of these results are doubtful; see the notes after them."], "ionisation": {"vertical_ionisation_energy": {"eV": {"ωB97M-V": 6.75, "PBE0-D3(BJ)": 6.85, "r²SCAN-D4": 6.99, "B2GP-PLYP-D3(BJ)": 6.77, "CCSD(T)": 6.78}, "agreement": "They agree on its sign, and span 0.24 eV (4% of ωB97M-V's).", "of_which_eV": {"spin–orbit": -0.1}}, "adiabatic_ionisation_energy": {"eV": {"ωB97M-V": 6.56, "PBE0-D3(BJ)": 6.7, "r²SCAN-D4": 6.88, "B2GP-PLYP-D3(BJ)": 6.62, "CCSD(T)": 6.63}, "agreement": "They agree on its sign, and span 0.32 eV (5% of ωB97M-V's).", "of_which_eV": {"zero-point": 0.01, "spin–orbit": -0.01}}, "the_ion's_relaxation_from_the_neutral's_structure_in_ωB97M-V_eV": -0.29, "the_orbital_that_is_emptied_in_ωB97M-V": {"percent_on": {"Ir 5d": 35, "C 2p": 31, "Ir 6s": 24, "N 2p": 5, "beyond the free atoms' filled and partly filled shells": 5}, "rms_radius_Å": 1.9, "without_that_electron_it_is_a": "doublet"}}, "attachment": {"vertical_electron_affinity": {"eV": {"ωB97M-V": 0.9, "PBE0-D3(BJ)": 0.96, "r²SCAN-D4": 1.02, "B2GP-PLYP-D3(BJ)": 1.22, "CCSD(T)": 1.08}, "agreement": "They agree on its sign, and span 0.32 eV (36% of ωB97M-V's).", "of_which_eV": {"spin–orbit": 0.02}}, "adiabatic_electron_affinity": {"eV": {"ωB97M-V": 1.13, "PBE0-D3(BJ)": 1.25, "r²SCAN-D4": 1.36, "B2GP-PLYP-D3(BJ)": 1.54, "CCSD(T)": 1.38}, "agreement": "They agree on its sign, and span 0.41 eV (36% of ωB97M-V's).", "of_which_eV": {"zero-point": 0.06, "spin–orbit": 0.01}}, "anion's_vertical_detachment_energy": {"eV": {"ωB97M-V": 1.26, "PBE0-D3(BJ)": 1.32, "r²SCAN-D4": 1.37, "B2GP-PLYP-D3(BJ)": 1.65, "CCSD(T)": 1.46}, "agreement": "They agree on its sign, and span 0.39 eV (31% of ωB97M-V's).", "of_which_eV": {"spin–orbit": -0.01}}, "the_ion's_relaxation_from_the_neutral's_structure_in_ωB97M-V_eV": -0.18, "the_extra_electron's_orbital_in_the_relaxed_anion_in_ωB97M-V": {"percent_on": {"Ir 5d": 51, "C 2p": 26, "N 2p": 20}, "rms_radius_Å": 2.0, "without_that_electron_it_is_a": "triplet"}}, "breaking": {"a_threshold_is": "The least energy that an electron has to bring, for two parts at rest in their lowest forms. An ion can appear later than that, since no barrier or rate of breaking is calculated, and attachment happens only at the molecule's resonances, which aren't calculated either. A negative threshold means that the step gives out energy. To break a bond into neutrals or an ion pair, an electron usually has to excite the molecule first, which can take several eV more than the energy given. Only the breaks that are listed were calculated, and another, such as one within a ligand or the loss of H2 or HX, may need less.", "breaks": [{"parts": [{"species": "Ir(N2)", "name": "(dinitrogen)iridium", "spins": {"Ir(N2)": "doublet", "Ir(N2)⁺": "triplet", "Ir(N2)⁻": "singlet"}, "in_ωB97M-V_eV": {"adiabatic ionisation energy": 8.02, "adiabatic electron affinity": 0.75}}, {"species": "Cp", "name": "cyclopentadienyl radical", "spins": {"Cp": "doublet", "Cp⁺": "triplet", "Cp⁻": "singlet"}, "in_ωB97M-V_eV": {"adiabatic ionisation energy": 8.32, "adiabatic electron affinity": 1.78}}], "thresholds": [{"bond dissociation energy at 0 K": "IrCp(N2) → Ir(N2) + Cp", "eV": {"ωB97M-V": 3.46, "PBE0-D3(BJ)": 3.55, "r²SCAN-D4": 3.57, "B2GP-PLYP-D3(BJ)": 3.63, "CCSD(T)": 3.57}, "agreement": "They agree on its sign, and span 0.17 eV (5% of ωB97M-V's).", "of_which_eV": {"zero-point": -0.16, "spin–orbit": -0.2}}, {"dissociative ionisation": "e⁻ + IrCp(N2) → Ir(N2)⁺ + Cp + 2 e⁻", "eV": {"ωB97M-V": 11.49, "PBE0-D3(BJ)": 11.83, "r²SCAN-D4": 12.11, "B2GP-PLYP-D3(BJ)": 12.01, "CCSD(T)": 11.87}, "agreement": "They agree on its sign, and span 0.62 eV (5% of ωB97M-V's).", "of_which_eV": {"zero-point": -0.17, "spin–orbit": -0.23}, "dissociation_energy_of_IrCp(N2)⁺_into_these_in_ωB97M-V_eV": 4.92}, {"dissociative ionisation": "e⁻ + IrCp(N2) → Ir(N2) + Cp⁺ + 2 e⁻", "eV": {"ωB97M-V": 11.78, "PBE0-D3(BJ)": 11.79, "r²SCAN-D4": 11.77, "B2GP-PLYP-D3(BJ)": 11.81, "CCSD(T)": 11.96}, "agreement": "They agree on its sign, and span 0.19 eV (2% of ωB97M-V's).", "of_which_eV": {"zero-point": -0.08, "spin–orbit": -0.2}, "dissociation_energy_of_IrCp(N2)⁺_into_these_in_ωB97M-V_eV": 5.22}, {"dissociative attachment": "e⁻ + IrCp(N2) → Ir(N2)⁻ + Cp", "eV": {"ωB97M-V": 2.71, "PBE0-D3(BJ)": 2.39, "r²SCAN-D4": 2.23, "B2GP-PLYP-D3(BJ)": 2.17, "CCSD(T)": 2.19}, "agreement": "They agree on its sign, and span 0.54 eV (20% of ωB97M-V's).", "of_which_eV": {"zero-point": -0.16, "spin–orbit": 0.12}, "dissociation_energy_of_IrCp(N2)⁻_into_these_in_ωB97M-V_eV": 3.84}, {"dissociative attachment": "e⁻ + IrCp(N2) → Ir(N2) + Cp⁻", "eV": {"ωB97M-V": 1.68, "PBE0-D3(BJ)": 1.82, "r²SCAN-D4": 1.89, "B2GP-PLYP-D3(BJ)": 1.79, "CCSD(T)": 1.76}, "agreement": "They agree on its sign, and span 0.21 eV (12% of ωB97M-V's).", "of_which_eV": {"zero-point": -0.16, "spin–orbit": -0.2}, "dissociation_energy_of_IrCp(N2)⁻_into_these_in_ωB97M-V_eV": 2.81}, {"ion pair": "e⁻ + IrCp(N2) → Ir(N2)⁺ + Cp⁻ + e⁻", "eV": {"ωB97M-V": 9.71, "PBE0-D3(BJ)": 10.1, "r²SCAN-D4": 10.43, "B2GP-PLYP-D3(BJ)": 10.17, "CCSD(T)": 10.06}, "agreement": "They agree on its sign, and span 0.72 eV (7% of ωB97M-V's).", "of_which_eV": {"zero-point": -0.16, "spin–orbit": -0.23}}]}, {"parts": [{"species": "IrCp", "name": "(cyclopentadienyl)iridium", "spins": {"IrCp": "triplet", "IrCp⁺": "doublet", "IrCp⁻": "quartet"}, "in_ωB97M-V_eV": {"adiabatic ionisation energy": 6.4, "adiabatic electron affinity": 1.08}}, {"species": "N2", "name": "nitrogen", "spins": {"N2": "singlet", "N2⁺": "doublet"}, "in_ωB97M-V_eV": {"adiabatic ionisation energy": 15.95}, "notes": ["No form of N2⁻ was found that holds its electron and lies less than 1 eV above N2, in ωB97X-D3(BJ) and without zero-point energy."]}], "thresholds": [{"bond dissociation energy at 0 K": "IrCp(N2) → IrCp + N2", "eV": {"ωB97M-V": 1.37, "PBE0-D3(BJ)": 1.68, "r²SCAN-D4": 1.86, "B2GP-PLYP-D3(BJ)": 1.64, "CCSD(T)": 1.46}, "agreement": "They agree on its sign, and span 0.49 eV (36% of ωB97M-V's).", "of_which_eV": {"zero-point": -0.11, "spin–orbit": -0.06}}, {"dissociative ionisation": "e⁻ + IrCp(N2) → IrCp⁺ + N2 + 2 e⁻", "eV": {"ωB97M-V": 7.77, "PBE0-D3(BJ)": 8.12, "r²SCAN-D4": 8.45, "B2GP-PLYP-D3(BJ)": 7.99, "CCSD(T)": 7.89}, "agreement": "They agree on its sign, and span 0.68 eV (9% of ωB97M-V's).", "of_which_eV": {"zero-point": -0.1, "spin–orbit": -0.06}, "dissociation_energy_of_IrCp(N2)⁺_into_these_in_ωB97M-V_eV": 1.21}, {"dissociative ionisation": "e⁻ + IrCp(N2) → IrCp + N2⁺ + 2 e⁻", "eV": {"ωB97M-V": 17.33, "PBE0-D3(BJ)": 17.41, "r²SCAN-D4": 17.41, "B2GP-PLYP-D3(BJ)": 17.2, "CCSD(T)": 17.0}, "agreement": "They agree on its sign, and span 0.41 eV (2% of ωB97M-V's).", "of_which_eV": {"zero-point": -0.12, "spin–orbit": -0.06}, "dissociation_energy_of_IrCp(N2)⁺_into_these_in_ωB97M-V_eV": 10.76}, {"dissociative attachment": "e⁻ + IrCp(N2) → IrCp⁻ + N2", "eV": {"ωB97M-V": 0.29, "PBE0-D3(BJ)": 0.58, "r²SCAN-D4": 0.65, "B2GP-PLYP-D3(BJ)": 0.5, "CCSD(T)": 0.2}, "agreement": "They agree on its sign, and span 0.45 eV (155% of ωB97M-V's).", "of_which_eV": {"zero-point": -0.13, "spin–orbit": 0.02}, "dissociation_energy_of_IrCp(N2)⁻_into_these_in_ωB97M-V_eV": 1.42}, {"ion pair": "e⁻ + IrCp(N2) → IrCp⁻ + N2⁺ + e⁻", "eV": {"ωB97M-V": 16.25, "PBE0-D3(BJ)": 16.31, "r²SCAN-D4": 16.21, "B2GP-PLYP-D3(BJ)": 16.07, "CCSD(T)": 15.75}, "agreement": "They agree on its sign, and span 0.56 eV (3% of ωB97M-V's).", "of_which_eV": {"zero-point": -0.14, "spin–orbit": 0.02}}]}], "notes": ["In ωB97M-V the lowest dissociative ionisation here is e⁻ + IrCp(N2) → IrCp⁺ + N2 + 2 e⁻, at 7.77 eV. It's the lowest in the other methods too.", "In ωB97M-V the lowest dissociative attachment here is e⁻ + IrCp(N2) → IrCp⁻ + N2, at 0.29 eV. It's the lowest in the other methods too."]}, "structures": [{"species": "IrCp(N2)", "spin": "triplet", "⟨S²⟩_in_ωB97M-V": 2.01, "spins_relaxed": ["singlet", "triplet"], "electronic_energies_of_other_low_spins_over_this_one_eV": {"singlet": {"ωB97M-V": 0.18, "PBE0-D3(BJ)": 0.17, "r²SCAN-D4": 0.17, "B2GP-PLYP-D3(BJ)": 0.13, "note": "This is a mixture of spins (⟨S²⟩ is 0.84 in ωB97M-V), so the pure singlet's gap may differ much. It's probably about twice as large."}}, "in_ωB97X-D3(BJ)": {"parts": [{"part": "Ir", "count": 1, "Hirshfeld_charge_e": 0.01, "Hirshfeld_spin": 1.41}, {"part": "Cp", "count": 1, "distances_Å": {"Ir–C": [2.176, 2.219, 2.219, 2.278, 2.278]}, "Hirshfeld_charge_e": 0.0, "Hirshfeld_spin": 0.39}, {"part": "N2", "count": 1, "distances_Å": {"Ir–N": 1.942}, "Hirshfeld_charge_e": -0.02, "Hirshfeld_spin": 0.21}], "angles_degrees": {"Cp–Ir–N": [144]}, "zero_point_energy_eV": 2.52, "atoms_Å": "Ir 0.000 0.000 0.000; C 1.377 -0.256 1.666; C 2.086 -0.598 0.463; C 2.176 0.578 -0.345; C 1.533 1.648 0.351; C 1.042 1.140 1.594; H 1.187 -0.919 2.509; H 2.498 -1.576 0.219; H 2.649 0.643 -1.324; H 1.430 2.673 -0.004; H 0.521 1.714 2.359; N -1.186 0.270 -1.513; N -1.838 0.447 -2.387"}}, {"species": "IrCp(N2)⁺", "spin": "doublet", "⟨S²⟩_in_ωB97M-V": 0.76, "spins_relaxed": ["doublet", "quartet"], "starts_relaxed": {"by the learned potential": 28, "by DFT": 3}, "in_ωB97X-D3(BJ)": {"parts": [{"part": "Ir", "count": 1, "Hirshfeld_charge_e": 0.36, "Hirshfeld_spin": 0.64}, {"part": "Cp", "count": 1, "distances_Å": {"Ir–C": [2.124, 2.128, 2.165, 2.216, 2.217]}, "Hirshfeld_charge_e": 0.48, "Hirshfeld_spin": 0.27}, {"part": "N2", "count": 1, "distances_Å": {"Ir–N": 2.018}, "Hirshfeld_charge_e": 0.16, "Hirshfeld_spin": 0.09}], "angles_degrees": {"Cp–Ir–N": [138]}, "zero_point_energy_eV": 2.531, "atoms_Å": "Ir 0.000 0.000 0.000; C 1.427 -0.197 1.615; C 2.107 -0.562 0.403; C 1.999 0.547 -0.485; C 1.331 1.639 0.235; C 1.043 1.186 1.554; H 1.283 -0.852 2.476; H 2.548 -1.533 0.176; H 2.384 0.600 -1.503; H 1.141 2.637 -0.162; H 0.548 1.755 2.341; N -1.143 0.382 -1.619; N -1.752 0.601 -2.501"}}, {"species": "IrCp(N2)⁻", "spin": "doublet", "⟨S²⟩_in_ωB97M-V": 0.76, "spins_relaxed": ["doublet", "quartet"], "starts_relaxed": {"by the learned potential": 24, "by DFT": 3}, "in_ωB97X-D3(BJ)": {"parts": [{"part": "Ir", "count": 1, "Hirshfeld_charge_e": -0.17, "Hirshfeld_spin": 0.71}, {"part": "Cp", "count": 1, "distances_Å": {"Ir–C": [2.242, 2.288, 2.289, 2.301, 2.302]}, "Hirshfeld_charge_e": -0.49, "Hirshfeld_spin": 0.15}, {"part": "N2", "count": 1, "distances_Å": {"Ir–N": 1.85}, "Hirshfeld_charge_e": -0.33, "Hirshfeld_spin": 0.13}], "angles_degrees": {"Cp–Ir–N": [155]}, "zero_point_energy_eV": 2.459, "atoms_Å": "Ir 0.000 0.000 0.000; C 1.370 -0.353 1.740; C 2.101 -0.748 0.569; C 2.237 0.412 -0.251; C 1.646 1.528 0.440; C 1.140 1.065 1.692; H 1.105 -1.008 2.571; H 2.473 -1.748 0.346; H 2.734 0.457 -1.221; H 1.621 2.558 0.081; H 0.664 1.669 2.464; N -1.293 0.130 -1.317; N -2.091 0.202 -2.113"}}], "notes_on_the_results": {"doubts": ["ωB97M-V is 0.52 eV from CCSD(T) for e⁻ + IrCp(N2) → Ir(N2)⁻ + Cp (and over 0.35 eV for 3 more thresholds), so the main value is unsure.", "CCSD(T) is unsure, since its triples move it by 0.68 eV for e⁻ + IrCp(N2) → Ir(N2)⁺ + Cp + 2 e⁻.", "The triplet of Ir(N2)⁻ lies too close to its singlet to be sure of its spin."]}, "run_times": ["ωB97X-D3(BJ) relaxations of a neutral species, with its vibrations, and its single points in four functionals and with spin–orbit coupling, and its ions at that structure, its Hartree–Fock orbitals and its dipole in small fields, in PySCF, 2 runs (11 to 13 atoms): 1,460 to 1,634 s each on 8 vCPUs (Intel Xeon).", "CCSD(T) in a quadruple-zeta basis, in PySCF, 6 runs (13 atoms): 1,879 to 11,395 s each on 32 vCPUs (AMD EPYC, Intel Xeon).", "search over the ions' shapes, conformers and spins, with the learned potential OrbMol-v2, 4 runs (3 to 13 atoms): 28 to 39 s each on 4 vCPUs (AMD EPYC).", "ωB97X-D3(BJ) relaxations of a cation, with its vibrations, and its single points in four functionals and with spin–orbit coupling, in PySCF, 2 runs (11 to 13 atoms): 777 to 1,008 s each on 8 vCPUs (AMD EPYC, Intel Xeon).", "ωB97X-D3(BJ) relaxations of an anion, with its vibrations, and its single points in four functionals and with spin–orbit coupling, in PySCF, 2 runs (11 to 13 atoms): 1,280 to 1,997 s each on 8 vCPUs (AMD EPYC).", "search over shapes, conformers and spins, with the learned potential OrbMol-v2 (3 atoms): 24 s on 4 vCPUs (AMD EPYC).", "ωB97X-D3(BJ) relaxations of a neutral species, with its vibrations, and its single points in four functionals and with spin–orbit coupling, and its ions at that structure, its Hartree–Fock orbitals and its dipole in small fields, in PySCF, 3 runs (2 to 10 atoms): 27 to 657 s each on 4 vCPUs (AMD EPYC).", "CCSD(T) in a quadruple-zeta basis, in PySCF, 9 runs (3 to 10 atoms): 104 to 487 s each on 8 vCPUs (AMD EPYC, Intel Xeon).", "ωB97X-D3(BJ) relaxations of a cation, with its vibrations, and its single points in four functionals and with spin–orbit coupling, in PySCF, 3 runs (2 to 10 atoms): 27 to 537 s each on 4 vCPUs (AMD EPYC).", "ωB97X-D3(BJ) relaxations of an anion, with its vibrations, and its single points in four functionals and with spin–orbit coupling, in PySCF, 2 runs (3 to 10 atoms): 422 to 441 s each on 4 vCPUs (AMD EPYC, Intel Xeon).", "CCSD(T) in a quadruple-zeta basis, in PySCF, 6 runs (11 atoms): 1,839 to 4,090 s each on 16 vCPUs (AMD EPYC, Intel Xeon).", "CCSD(T) in a quadruple-zeta basis, in PySCF, 2 runs (2 atoms): 12 to 13 s each on 4 vCPUs (AMD EPYC).", "ωB97X-D3(BJ) relaxations of an anion, in PySCF (2 atoms): 14 s on 4 vCPUs (AMD EPYC)."]}